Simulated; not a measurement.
{"compound": "Y(C12H19N2)(C5H5)2", "formula": "C22H29N2Y", "g_per_mol": 410.4, "ligands_with_charges_guessed_from_their_bond_lengths": {"C12H19N2": "CC(C)N=C([N-]C(C)C)C1=CC=CC1, bound by 2 N", "C5H5": "c1cc[cH-]c1, bound by 5 C"}, "crystal": "The start is a measured structure (at 293 K, Chengfu Pi et al., 2010, doi:10.1021/ic101346b; COD 4316472). As it's used here, it's in P2_1/c and is made of molecules, with 4 C22H29N2Y in a primitive cell.", "method": "Plane-wave PAW DFT in VASP 6.6.1, at 520 eV, without spin–orbit coupling. rev-vdW-DF2 relaxed the crystal, with its cell and in its starting symmetry unless a mode at Γ proved clearly unstable, and the free molecule. r²SCAN-D4, r²SCAN+rVV10 and, in all but the dearest crystals, PBE0-D4 are single points on those structures. The compound is taken to stay this crystal and to evaporate whole: melting, other crystal forms, the loss of a ligand and decomposition weren't calculated, so a value doesn't show that it can be sublimed. Each molecule is in a cube that keeps it over 9 Å from its images, with a dipole correction. The crystal's k-mesh is 2×2×1 for its energies, in a primitive cell of 8.4×9.1×29.1 Å, and repeats over at least 10.5 Å for its relaxation. PBE0's exact exchange is cut off at 7 Å in both phases. No larger or smaller molecule was tried in the vapour. Its vibrations weren't calculated, so it has no vapour pressure, and the crystal's stability is untested.", "known_errors": ["In a check against measurements, rev-vdW-DF2 met our marks for enthalpies and temperatures, but missed our mark for changes between like compounds. They're mostly halides, carbonyls, cyclopentadienyls and β-diketonates, with no amide or alkoxide. Some vibrations, single points and gases' shapes were redone after its first scores.", "On 69 measured crystals the enthalpy's mean error was 13% in rev-vdW-DF2, 13% in r²SCAN-D4, 19% in r²SCAN+rVV10 and 11% in PBE0-D4, with biases of +8%, +3%, +17% and +3%. Part of that is the measurements', as two of one compound differ by 13% on average, in the 39 that have several. In rev-vdW-DF2 the change between 92 like pairs was off by 14 kJ/mol (81% of its mean size), with the right sign in 40 of the 53 changes of 10 kJ/mol or more.", "On 29, the kelvins at which a measured pressure is reached were off by 8%, 12%, 8% and 12%, in that order of methods, and the pressures by a mean 1.0, 1.6, 1.0 and 1.7 powers of ten. For the 16 metal-organics, hypothetical packings included, log10 of the calculated pressure over the measured one averaged +1.2, +1.9, +0.1 and +2.4, and 9 M(acac)3's entropies of sublimation were 12 to 20% too high, which r²SCAN+rVV10's high enthalpies offset.", "Hypothetical packings were off by 24% in 25 enthalpies and 15% in 6 temperatures, in rev-vdW-DF2. The worst temperature, ZrBr4's, was off by -44%.", "A second DFT program, our DFT code, repeated 44 early crystals' static energies on the same structures. It differed by a mean 1.5% in r²SCAN+rVV10, but was always lower in rev-vdW-DF2: by 4 to 7% for compounds with carbon, and by up to 18% for halides.", "In small crystals, 680 eV (six tested) or finer grids (five) moved the static energies by 0.6% at most. Another 3 Å on the least vacuum and the mesh's least repeat (eleven) moved them by up to 0.3%, or 2% in SbI3. A larger cell for the vibrations moved six crystals' entropies by up to 1.6%, and their lowest optical modes by up to 7%, but in 39 whose first cell had forces of over 0.04 eV/Å it moved the entropy by up to 6%, and in 17 of those a low mode by 10 to 58%. ", "For a random 30 early molecules of over 35 atoms, a longer search of the gas's shapes, from another seed, gained at most 0.6 kJ/mol (0.3% of the static energy). "], "spin": {"net_unpaired_electrons": "0", "about": "No other spin of the crystal's own molecule was calculated."}, "sublimation": [{"change": "Y(C12H19N2)(C5H5)2, crystal → Y(C12H19N2)(C5H5)2, gas", "static_energy_kJ_per_mol": {"rev-vdW-DF2": 136.6, "r²SCAN-D4": 122.5, "r²SCAN+rVV10": 142.8, "PBE0-D4": 118.7, "range": "24.1 kJ/mol, 19% of their mean size"}, "enthalpy_at_298_K_kJ_per_mol_guessed_as_2RT_less": {"rev-vdW-DF2": 131.7, "r²SCAN-D4": 117.5, "r²SCAN+rVV10": 137.8, "PBE0-D4": 113.7, "range": "24.1 kJ/mol, 19% of their mean size"}}], "parts_of_the_first_static_energy_kJ_per_mol": {"parting_the_rigid_molecules_in_rev-vdW-DF2": 142.1, "their_relaxing_in_the_gas_in_rev-vdW-DF2": -5.5, "the_D4_term_of_r²SCAN-D4": 80.1, "the_D4_term_of_PBE0-D4": 128.6}, "in_rev-vdW-DF2": {"mean_bonds_Å": {"measured": {"Y–N": 2.315, "Y–C": 2.622}, "relaxed_crystal": {"Y–N": 2.332, "Y–C": 2.655}, "gas": {"Y–N": 2.335, "Y–C": 2.655}}, "crystal": {"density_g_per_cm3": 1.342, "short_contacts_between_molecules_Å": {"C···H": 2.67, "H···H": 2.22, "C···C": 3.57}, "space_group": "P2_1/c", "hall_symbol": "-P 2ybc", "cell_Å_and_degrees": [8.389, 29.072, 9.602, 90.0, 119.88, 90.0], "fractional_sites": "Y 0.5480 0.8517 0.6678; N 0.7860 0.8493 0.9343; N 0.5791 0.9082 0.8519; C 0.9855 0.9461 0.3753; C 0.8494 0.9134 0.2621; C 0.0710 0.9673 0.3048; C 0.8521 0.9145 0.1220; C 0.9936 0.9492 0.1370; C 0.0974 0.8287 0.9927; C 0.9127 0.7755 0.0645; C 0.4701 0.9861 0.7507; C 0.3219 0.9385 0.8760; C 0.9549 0.8258 0.0478; C 0.5013 0.9500 0.8777; C 0.7355 0.8896 0.9688; C 0.2915 0.7903 0.4939; C 0.2040 0.8231 0.5429; C 0.4250 0.7666 0.6327; C 0.2818 0.8192 0.7124; C 0.4179 0.7843 0.7677; C 0.7814 0.8965 0.6039; C 0.7784 0.8505 0.5523; C 0.6065 0.9163 0.5014; C 0.6018 0.8420 0.4180; C 0.4949 0.8826 0.3868; H 0.0101 0.9522 0.4965; H 0.7597 0.8922 0.2878; H 0.1772 0.9937 0.3575; H 0.9282 0.9767 0.0455; H 0.0995 0.9338 0.1144; H 0.1218 0.8647 0.9728; H 0.0483 0.8098 0.8790; H 0.2289 0.8131 0.0818; H 0.8222 0.7731 0.1170; H 0.0397 0.7561 0.1409; H 0.8432 0.7588 0.9454; H 0.6011 0.9952 0.7567; H 0.3761 0.9725 0.6295; H 0.4090 0.0177 0.7669; H 0.3491 0.9145 0.9744; H 0.2238 0.9220 0.7612; H 0.2566 0.9698 0.8897; H 0.0130 0.8424 0.1672; H 0.5978 0.9644 0.9972; H 0.2622 0.7842 0.3715; H 0.0944 0.8465 0.4642; H 0.5153 0.7393 0.6350; H 0.2455 0.8396 0.7874; H 0.5048 0.7739 0.8920; H 0.8970 0.9134 0.7054; H 0.8922 0.8261 0.6045; H 0.5640 0.9511 0.5093; H 0.5558 0.8099 0.3511; H 0.3527 0.8870 0.2917"}, "gas": {"Y(C12H19N2)(C5H5)2": {"search": "The learned potential OrbMol-v2 relaxed 32 shaken starts, with any groups turned, and no other isomer tried. DFT relaxed the shape that it has in the crystal's start, and the potential's lowest. They ended within 0.3 kJ/mol. One ring was then turned halfway to its next atom and it was relaxed again, which gained under 0.3 kJ/mol, if anything.", "ligand_atoms_at_bonding_distance": "Y has 10 C and 2 N", "dipole_D": 2.59, "structure_Å": "Y 0.687 0.611 0.911; N -0.868 -1.007 0.272; N 0.109 0.288 -1.330; C -2.603 -2.589 -3.699; C -1.435 -2.358 -2.849; C -3.547 -1.658 -3.428; C -1.658 -1.283 -2.052; C -3.034 -0.743 -2.356; C -2.293 -1.812 2.082; C -0.855 -3.416 0.769; C 0.593 2.233 -2.723; C 1.473 -0.044 -3.351; C -1.688 -2.128 0.714; C 0.316 0.729 -2.704; C -0.773 -0.675 -1.025; C 2.674 0.063 2.578; C 3.276 0.691 1.455; C 2.178 -1.199 2.159; C 3.157 -0.189 0.346; C 2.475 -1.354 0.778; C -1.015 2.651 0.741; C -1.392 1.937 1.905; C 0.261 3.232 0.976; C -0.348 2.070 2.861; C 0.668 2.881 2.289; H -2.683 -3.393 -4.431; H -0.529 -2.965 -2.860; H -4.526 -1.562 -3.895; H -2.991 0.313 -2.688; H -3.678 -0.742 -1.456; H -2.948 -0.929 2.030; H -1.495 -1.603 2.815; H -2.885 -2.662 2.456; H -0.434 -3.648 -0.220; H -1.471 -4.271 1.092; H -0.021 -3.302 1.479; H -0.252 2.798 -2.303; H 1.490 2.463 -2.122; H 0.774 2.586 -3.750; H 1.269 -1.125 -3.348; H 2.406 0.130 -2.791; H 1.629 0.277 -4.393; H -2.517 -2.299 -0.001; H -0.594 0.535 -3.306; H 2.612 0.474 3.584; H 3.763 1.665 1.451; H 1.667 -1.926 2.790; H 3.530 -0.005 -0.660; H 2.212 -2.210 0.159; H -1.600 2.736 -0.173; H -2.319 1.386 2.043; H 0.820 3.855 0.278; H -0.342 1.651 3.867; H 1.596 3.179 2.772"}}}, "run_times": ["r²SCAN single point on a molecule, to choose its spin, in VASP (54 atoms): 71 s on 16 vCPUs (AMD EPYC).", "rev-vdW-DF2 relaxation of a crystal and its cell in VASP (216 atoms): 7,586 s on 32 vCPUs (AMD EPYC).", "single points on a crystal, up to r²SCAN+rVV10, in VASP (216 atoms): 1,324 s on 32 vCPUs (AMD EPYC).", "single points on a crystal, up to PBE0, in VASP (216 atoms): 6,911 s on 32 vCPUs (Intel Xeon).", "rev-vdW-DF2 single point on a molecule in its crystal's shape, in VASP (54 atoms): 192 s on 16 vCPUs (AMD EPYC).", "a search of a molecule's shapes, with the learned potential OrbMol-v2 (54 atoms): 323 s on 8 vCPUs (Intel Xeon).", "rev-vdW-DF2 relaxation of a molecule in VASP, 3 runs (54 atoms): 1,970 to 2,812 s each on 16 vCPUs (AMD EPYC).", "single points on a molecule, up to r²SCAN+rVV10, in VASP (54 atoms): 583 s on 16 vCPUs (Intel Xeon).", "single points on a molecule, up to PBE0, in VASP (54 atoms): 541 s on 16 vCPUs (AMD EPYC)."]}